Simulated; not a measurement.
{"formula": "BaBiAlO4", "space_group": "P2_1/m", "property": "electric field gradients and quadrupole couplings", "method": {"name": "r²SCAN", "program": "dft", "known_error": "In our tests on 74 crystals, 83 quadrupole couplings of various elements lay typically 10% from the measured ones, and within 25% four times in five, though small ones can be far off."}, "notes": ["The gradients are for atoms at rest. Vzz is the tensor's principal value of largest size. A coupling is the size of eQVzz/h, for the isotope's tabulated quadrupole moment Q (Stone, IAEA, INDC(NDS)-0833, 2021, and for Bi arXiv:2503.19488). A site's number counts its element's sites in the structure's order. The gradients are calculated with harder PAW data than usual, which can change the gradients at elements other than Bi by about a tenth.", "Spin–orbit coupling is left out, which can move the gradients at and beside Bi. In our tests it moved some heavy elements' by next to nothing, and Bi's in Bi₂Se₃ by over half.", "The remaining notes are on the crystal's structure and ground state.", "With spin–orbit coupling a gap in r²SCAN is usually too narrow, so it needn't be nearer the real one than the gap without."], "values": {"sites": {"Ba": {"Vzz_1e21_V_per_m2": -11.1, "asymmetry": 0.14, "isotope": "137Ba", "quadrupole_coupling_size_MHz": 63.4, "highest_NQR_line_MHz": 31.8}, "Bi": {"Vzz_1e21_V_per_m2": -59.1, "asymmetry": 0.0, "Vzz_axis": "at 36° to its shortest bond (to O)", "isotope": "209Bi", "quadrupole_coupling_size_MHz": 603, "highest_NQR_line_MHz": 100}, "Al": {"Vzz_1e21_V_per_m2": -1.53, "asymmetry": 0.02, "isotope": "27Al", "quadrupole_coupling_size_MHz": 5.43, "highest_NQR_line_MHz": 1.63}, "O1": {"Vzz_1e21_V_per_m2": 0.97, "asymmetry": 0.56, "isotope": "17O", "quadrupole_coupling_size_MHz": 0.602, "highest_NQR_line_MHz": 0.171}, "O2": {"Vzz_1e21_V_per_m2": 7.8, "asymmetry": 0.4, "isotope": "17O", "quadrupole_coupling_size_MHz": 4.83, "highest_NQR_line_MHz": 1.41}, "O3": {"Vzz_1e21_V_per_m2": 5.9, "asymmetry": 0.36, "isotope": "17O", "quadrupole_coupling_size_MHz": 3.65, "highest_NQR_line_MHz": 1.07}}}, "structure": {"cell": {"a": 6.284, "b": 5.793, "c": 7.434, "beta": 114.85}, "sites": [["Ba", "2e", 0.2033, 0.25, 0.4664], ["Bi", "2e", 0.3012, 0.25, 0.0318], ["Al", "2e", 0.7785, 0.25, 0.799], ["O", "2e", 0.952, 0.25, 0.6673], ["O", "2e", 0.9771, 0.25, 0.0538], ["O", "4f", 0.4129, 0.5097, 0.2548]], "relaxed_in": "r²SCAN", "starting_structure": "a calculated one from the Alexandria database"}, "ground_state": {"method": "r²SCAN", "program": "dft", "energy_above_hull_meV_per_atom": 86, "magnetic_order": "none"}, "notes_on_the_results": {"notes": ["By Löwdin's projections, Bi's p orbital along the axis of Vzz holds 0.73 electrons, and the two across it 0.51 each on average. These counts move charge from anions to cations, so they compare only between sites with like neighbours, and to about 0.03 electron. In our tests such counts followed large changes of a gradient, but not always those of about 10%.", "The remaining notes are on the crystal's structure and ground state.", "Without spin–orbit coupling, a wide gap in r²SCAN of an oxide of Bi is typically within about 10% of the measured edge of absorption."]}, "run_times": {"this_property": ["r²SCAN single point with electric field gradients (14 atoms, 160 k-points, 800 eV cutoff): 48 s on 4 vCPUs (AMD EPYC).", "r²SCAN single point (14 atoms, 160 k-points): 28 s on 4 vCPUs (AMD EPYC).", "Together these used 5.1 vCPU-minutes."]}}